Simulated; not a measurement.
{"material": "amorphous SiO₂/largely crystalline HfO₂ with an oxide layer of 75% Sr and 25% Lu", "family": "dipole layers between amorphous silica and largely crystalline hafnia", "design": {"dopant": "Sr", "codopant": "Lu", "share": 25}, "added_cations_1e14_per_cm2": {"Lu": 1.81, "Sr": 5.44}, "method": "Learned potentials made this structure. NEP89 quenched the two films, and PET-MAD relaxed them, and then, with every mass set to 25 u, melted the middle of the stack at 5000 K, held it at 3200 K for 4.5 ps, cooled it to 1400 K in 9 ps and then to 100 K, and relaxed it. r²SCAN at 500 eV (PAW, Γ point, dipole correction) then relaxed it for up to 12 steps, towards 0.12 eV/Å. Atoms tagged 0 stayed where the potentials put them, and those tagged 2 moved as one body. The undoped stacks' and crystalline oxides' values were calculated beforehand in the DFT code, with the same PAW files. A threshold shift is the vacuum step of a blank, which is the same stack with a layer of HfO₂, less this stack's.", "check_against_measurements": "This method missed its check: for six elements, differences between mean shifts were 0.32 V off, where 0.25 was allowed and predicting no change gives 0.44. That supports a large change's direction, and not its size. The other quantities are unchecked. No measured shift was compared for Lu. Measured with Sr alone, in other stacks: the most negative of five caps of unknown dose (Kirsch et al., Applied Physics Letters, 2008), whose shifts were 0.25 to 0.6 V in size (Sivasubramani et al., VLSI Symposium 2007).", "limits": "There is no silicon channel, gate metal or fixed charge, and the layer was put at the interface by hand. The potentials have no explicit long-range electrostatics. PET-MAD's energies favour large dipoles more than r²SCAN's do, so it probably exaggerates differences between layers. The slab's free faces can set its gap. The melt's height is fixed by an assumed volume for each oxide, which the added thickness mostly repeats.", "note": "This is one small glass. Its step scatters from glass to glass by 0.6 to 1.2 V, depending on the layer, so only the mean of many is a prediction. A state's shares are as the DFT code divides it among the atoms, and another division would give other shares.", "zero_of_the_shifts": "The blank only adds HfO₂ to HfO₂, which should shift nothing, yet its vacuum step lies 0.26 ± 0.05 V from that of the stack with no layer, for an unknown cause. So the zero of these shifts is unsure by about that much, and those from the blank were mostly more negative than the measured ones.", "threshold_shift_of_all_cells_V": {"mean": -1.041, "standard_error": 0.085, "cells": 128, "mean_from_the_stack_with_no_layer": -0.776}, "r2SCAN": {"vacuum_step_hafnia_less_silica_eV": 0.172, "slab_gap_eV": 3.862, "highest_filled_state_shares": {"O": 0.95, "Si": 0.0, "Hf": 0.05, "Lu": 0.0, "Sr": 0.0}, "lowest_empty_state_shares": {"O": 0.67, "Si": 0.16, "Hf": 0.03, "Lu": 0.01, "Sr": 0.13}, "threshold_shift_V": -1.343, "largest_force_left_eV_per_angstrom": 0.099, "dopants": {"Lu": {"effective_coordination_number": 5.72, "oxygen_bond_angstrom": 2.246, "share_of_its_oxygens_on_Si": 0.1, "share_of_its_oxygens_on_Hf": 0.9}, "Sr": {"effective_coordination_number": 5.38, "oxygen_bond_angstrom": 2.56, "share_of_its_oxygens_on_Si": 0.39, "share_of_its_oxygens_on_Hf": 0.74}}, "Si_O_Si_bridges": 44, "oxygens_on_one_Si": 8, "O_O_bonds": 0}, "structure_from_the_learned_potentials": {"cell_angstrom": [10.5, 10.5, 29.0], "elements": "O O O O O Si Si O O O O O O O Si O O Si O O O Si Si Si Si O O Si O O O Si O Si O O O O O O O Si O O O Si O Si O O Si Si O O Si O Si O O Si Si O O O Si O Si O O Si O Si Hf Hf Hf Hf Hf O O O O Hf O O Hf O Hf Hf Hf O O O O Hf O Hf O O O O O O O O O O O O O O O Hf Hf O Hf O Hf O O O Hf O Hf O O O O Hf O Hf O Hf Hf Hf O O O O O O O O O Hf Lu Sr O Lu Sr O O O Sr Sr O Sr O Sr O O O", "tags": "11101111001111100001111010001011000001101101100001000001001011000110000121212121212221212211122211122221221121121221221211112211111121221221221111111111111111111", "positions_angstrom": [[3.898, 10.396, 11.801], [2.562, 8.383, 10.742], [2.17, 4.469, 10.0], [6.349, 4.383, 5.73], [7.038, 8.926, 9.313], [3.769, 8.733, 11.853], [3.246, 4.972, 16.454], [5.055, 7.858, 11.32], [3.03, 7.819, 6.082], [0.044, 4.913, 8.461], [10.323, 0.194, 10.038], [6.438, 3.09, 10.077], [8.287, 9.928, 11.489], [5.914, 5.325, 11.555], [3.233, 1.094, 10.866], [4.617, 9.996, 6.251], [5.6, 1.878, 5.736], [1.66, 4.864, 8.517], [2.139, 3.711, 7.485], [1.569, 8.045, 15.245], [7.606, 7.354, 11.37], [6.475, 3.722, 11.607], [2.484, 9.214, 9.318], [7.954, 4.515, 5.994], [6.164, 6.762, 10.866], [3.749, 8.804, 8.431], [10.024, 2.492, 7.416], [2.183, 3.877, 5.864], [2.445, 4.745, 12.601], [4.959, 3.397, 7.81], [0.221, 9.732, 12.573], [9.381, 3.1, 11.396], [3.728, 3.622, 5.434], [8.817, 10.15, 6.13], [9.662, 0.844, 5.399], [1.021, 2.878, 5.268], [1.15, 9.013, 8.429], [5.678, 3.17, 12.856], [6.258, 6.502, 9.271], [2.187, 6.271, 7.922], [8.084, 3.876, 11.98], [1.855, 3.803, 11.455], [5.723, 0.973, 8.209], [9.519, 8.315, 9.797], [2.477, 0.28, 9.702], [6.803, 7.678, 8.281], [1.872, 5.429, 5.455], [10.202, 9.527, 8.913], [5.679, 7.827, 7.112], [2.262, 2.203, 11.618], [5.149, 3.364, 6.182], [10.038, 2.383, 5.788], [9.385, 9.998, 7.632], [8.171, 4.303, 7.61], [5.798, 0.552, 6.627], [4.237, 2.053, 10.081], [9.48, 3.697, 8.358], [8.848, 3.365, 5.248], [9.564, 1.639, 12.044], [4.233, 8.568, 6.917], [8.1, 8.66, 10.533], [9.223, 3.051, 9.794], [7.244, 10.468, 6.247], [8.555, 5.945, 5.478], [9.135, 7.288, 6.197], [0.237, 3.933, 11.742], [5.393, 2.379, 9.017], [8.223, 7.359, 7.556], [0.26, 7.228, 6.375], [1.817, 6.752, 6.41], [8.934, 8.699, 5.396], [9.788, 0.104, 11.592], [0.861, 1.379, 23.316], [7.393, 10.458, 18.691], [3.455, 3.13, 22.231], [4.258, 8.405, 19.405], [8.704, 6.629, 22.207], [8.255, 8.546, 18.103], [2.339, 4.878, 21.935], [3.468, 8.696, 17.592], [7.584, 4.88, 21.923], [4.577, 1.329, 19.575], [4.826, 3.134, 23.704], [7.268, 10.124, 23.741], [6.12, 1.378, 23.327], [9.471, 7.96, 15.571], [3.456, 6.631, 22.228], [10.329, 1.288, 19.605], [8.702, 10.129, 22.206], [2.013, 3.127, 23.752], [0.325, 0.682, 16.091], [3.427, 6.606, 20.104], [5.706, 9.844, 19.383], [6.121, 4.879, 23.324], [10.07, 3.129, 23.682], [0.865, 4.877, 23.318], [7.211, 6.71, 16.433], [8.966, 1.365, 18.038], [3.9, 3.202, 20.111], [4.865, 1.386, 21.745], [4.866, 8.38, 21.744], [7.269, 6.629, 23.738], [2.011, 6.63, 23.744], [0.049, 5.601, 14.592], [7.585, 8.379, 21.92], [10.113, 1.383, 21.726], [4.027, 4.796, 17.83], [1.237, 2.171, 18.699], [10.113, 8.383, 21.728], [0.36, 7.145, 18.214], [6.51, 1.797, 19.117], [6.122, 8.377, 23.322], [7.571, 6.428, 18.383], [7.269, 3.13, 23.74], [0.864, 8.38, 23.315], [8.818, 6.731, 20.033], [3.454, 10.132, 22.227], [4.825, 10.132, 23.699], [8.899, 4.88, 17.705], [2.01, 10.13, 23.748], [7.523, 8.69, 15.9], [0.65, 9.967, 18.972], [7.856, 3.224, 18.38], [9.132, 3.03, 20.003], [10.072, 6.63, 23.682], [4.825, 6.631, 23.704], [3.373, 10.194, 20.102], [9.935, 8.389, 19.453], [8.558, 10.203, 14.756], [3.709, 8.508, 15.52], [8.83, 10.149, 20.117], [4.734, 5.076, 19.603], [8.702, 3.13, 22.208], [8.816, 1.335, 15.921], [2.337, 1.382, 21.932], [10.113, 4.878, 21.73], [3.915, 1.358, 17.759], [2.34, 8.383, 21.934], [4.863, 4.884, 21.745], [3.665, 6.35, 15.675], [10.069, 10.135, 23.681], [7.584, 1.379, 21.929], [9.448, 2.748, 14.788], [0.483, 6.717, 16.196], [2.104, 0.302, 17.478], [0.545, 4.73, 19.248], [3.347, 8.109, 13.261], [0.14, 9.618, 14.717], [1.111, 6.93, 12.783], [3.58, 3.751, 15.416], [5.743, 7.006, 19.071], [3.097, 10.399, 15.485], [1.165, 3.395, 14.708], [5.014, 1.614, 15.678], [7.032, 0.01, 16.738], [4.496, 5.233, 13.655], [6.644, 4.652, 19.088], [8.266, 4.743, 15.139], [1.627, 5.009, 16.768], [5.666, 8.667, 15.13], [7.325, 2.779, 16.452]]}, "structure_after_r2SCAN": {"cell_angstrom": [10.5, 10.5, 29.0], "elements": "O O O O O Si Si O O O O O O O Si O O Si O O O Si Si Si Si O O Si O O O Si O Si O O O O O O O Si O O O Si O Si O O Si Si O O Si O Si O O Si Si O O O Si O Si O O Si O Si Hf Hf Hf Hf Hf O O O O Hf O O Hf O Hf Hf Hf O O O O Hf O Hf O O O O O O O O O O O O O O O Hf Hf O Hf O Hf O O O Hf O Hf O O O O Hf O Hf O Hf Hf Hf O O O O O O O O O Hf Lu Sr O Lu Sr O O O Sr Sr O Sr O Sr O O O", "tags": "11101111001111100001111010001011000001101101100001000001001011000110000121212121212221212211122211122221221121121221221211112211111121221221221111111111111111111", "positions_angstrom": [[3.887, 10.448, 11.73], [2.55, 8.427, 10.702], [2.178, 4.48, 9.986], [6.349, 4.383, 5.73], [7.032, 8.932, 9.296], [3.755, 8.792, 11.796], [3.121, 5.353, 16.266], [5.037, 7.891, 11.277], [3.03, 7.819, 6.082], [0.044, 4.913, 8.461], [10.279, 0.216, 10.006], [6.398, 3.078, 10.088], [8.266, 9.931, 11.47], [5.86, 5.352, 11.512], [3.178, 1.148, 10.833], [4.617, 9.996, 6.251], [5.6, 1.878, 5.736], [1.66, 4.864, 8.517], [2.139, 3.711, 7.485], [1.425, 8.142, 15.075], [7.575, 7.365, 11.35], [6.413, 3.752, 11.601], [2.48, 9.257, 9.297], [7.954, 4.515, 5.994], [6.133, 6.782, 10.836], [3.749, 8.804, 8.431], [10.024, 2.492, 7.416], [2.183, 3.877, 5.864], [2.339, 4.847, 12.575], [4.959, 3.397, 7.81], [0.234, 9.803, 12.504], [9.321, 3.146, 11.391], [3.728, 3.622, 5.434], [8.817, 10.15, 6.13], [9.662, 0.844, 5.399], [1.021, 2.878, 5.268], [1.15, 9.013, 8.429], [5.616, 3.24, 12.866], [6.251, 6.499, 9.248], [2.187, 6.271, 7.922], [8.018, 3.954, 11.916], [1.802, 3.861, 11.452], [5.723, 0.973, 8.209], [9.513, 8.313, 9.79], [2.443, 0.325, 9.654], [6.803, 7.678, 8.281], [1.872, 5.429, 5.455], [10.202, 9.527, 8.913], [5.679, 7.827, 7.112], [2.228, 2.256, 11.597], [5.149, 3.364, 6.182], [10.038, 2.383, 5.788], [9.385, 9.998, 7.632], [8.171, 4.303, 7.61], [5.798, 0.552, 6.627], [4.176, 2.092, 10.032], [9.48, 3.697, 8.358], [8.848, 3.365, 5.248], [9.486, 1.672, 11.996], [4.233, 8.568, 6.917], [8.093, 8.666, 10.52], [9.175, 3.059, 9.779], [7.244, 10.468, 6.247], [8.555, 5.945, 5.478], [9.135, 7.288, 6.197], [0.183, 3.968, 11.679], [5.374, 2.379, 9.018], [8.223, 7.359, 7.556], [0.26, 7.228, 6.375], [1.817, 6.752, 6.41], [8.934, 8.699, 5.396], [9.748, 0.148, 11.566], [0.65, 1.912, 23.006], [7.214, 11.01, 18.363], [3.244, 3.662, 21.921], [4.132, 8.929, 19.176], [8.492, 7.162, 21.898], [8.053, 9.074, 17.767], [2.128, 5.411, 21.626], [3.315, 9.171, 17.375], [7.373, 5.413, 21.614], [4.416, 1.882, 19.253], [4.615, 3.666, 23.395], [7.057, 10.656, 23.431], [5.909, 1.911, 23.018], [9.37, 8.432, 15.418], [3.245, 7.164, 21.919], [10.134, 1.8, 19.308], [8.49, 10.662, 21.897], [1.801, 3.66, 23.442], [0.19, 1.265, 15.872], [3.275, 7.12, 19.809], [5.558, 10.387, 19.115], [5.91, 5.412, 23.015], [9.859, 3.662, 23.373], [0.654, 5.41, 23.008], [7.049, 7.21, 16.062], [8.8, 1.887, 17.727], [3.724, 3.72, 19.827], [4.654, 1.918, 21.436], [4.655, 8.912, 21.434], [7.058, 7.162, 23.429], [1.8, 7.162, 23.435], [-0.216, 5.9, 14.417], [7.374, 8.912, 21.61], [9.901, 1.916, 21.416], [3.869, 5.163, 17.644], [1.103, 2.639, 18.454], [9.902, 8.916, 21.418], [0.182, 7.59, 18.047], [6.344, 2.354, 18.766], [5.911, 8.91, 23.013], [7.4, 6.951, 18.026], [7.058, 3.663, 23.431], [0.653, 8.913, 23.006], [8.548, 7.28, 19.731], [3.243, 10.665, 21.918], [4.614, 10.665, 23.39], [8.806, 5.431, 17.315], [1.799, 10.663, 23.439], [7.404, 9.201, 15.603], [0.433, 10.455, 18.686], [7.734, 3.76, 18.029], [8.98, 3.569, 19.674], [9.86, 7.163, 23.372], [4.614, 7.164, 23.394], [3.185, 10.742, 19.769], [9.72, 8.894, 19.18], [8.546, 10.605, 14.476], [3.528, 8.805, 15.373], [8.619, 10.68, 19.806], [4.627, 5.614, 19.339], [8.491, 3.663, 21.898], [8.697, 1.767, 15.587], [2.126, 1.914, 21.623], [9.902, 5.41, 21.42], [3.791, 1.781, 17.408], [2.129, 8.916, 21.625], [4.652, 5.417, 21.435], [3.67, 6.698, 15.522], [9.858, 10.668, 23.372], [7.373, 1.912, 21.62], [9.252, 3.15, 14.394], [0.146, 7.001, 16.057], [1.964, 0.734, 17.3], [0.509, 5.208, 19.089], [3.312, 8.178, 13.184], [0.265, 9.991, 14.662], [0.992, 7.149, 12.763], [3.444, 4.112, 15.251], [5.576, 7.52, 18.735], [2.508, 10.554, 15.192], [0.988, 3.68, 14.72], [4.99, 2.018, 15.35], [6.9, 0.547, 16.391], [4.369, 5.504, 13.531], [6.521, 5.184, 18.73], [8.035, 5.126, 14.747], [1.504, 5.432, 16.551], [5.443, 9.254, 14.947], [7.181, 3.275, 16.125]]}, "run_times": ["melt and quench of 2 cells with the learned potential PET-MAD, 64 runs (161 atoms): 2,335 to 5,266 s each on 4 vCPUs (AMD EPYC, Intel Xeon).", "r²SCAN relaxation, 128 runs (161 atoms): 110 to 1,275 s each on 16 vCPUs (AMD EPYC, Intel Xeon).", "HSE06 single point, 4 runs (161 atoms): 382 to 676 s each on 16 vCPUs (AMD EPYC)."]}